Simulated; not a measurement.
{"formula": "C24H38Cu4I6N4O4", "space_group": "P-1", "property": "point defect", "of": {"defect": "H vacancy", "site": ["H", "2i", 0.047, 0.1478, 0.1575]}, "method": {"name": "r²SCAN+rVV10 supercell at one k-point, searched from several starting structures in PBEsol, corrected for its size, and set against HSE06's band edges", "program": "VASP 6.6.1, with our DFT code for the band edges and the permittivity, and pydefect 0.10.1 for the correction"}, "notes": ["The remaining notes are on the crystal's structure and ground state.", "r²SCAN binds monovalent Cu in halides too weakly against divalent Cu and the metal, by 0.3 to 0.5 eV for each Cu atom in our tests against measurement. So it makes the real CuCl, CuBr and CuI unstable, and halides with less Cu too stable.", "r²SCAN+rVV10 puts Cu's and Ag's filled d levels too high, so such a compound's gap is typically 0.6 to 1.1 eV too narrow, and can close."], "caution": "Some of these results are doubtful; see the notes after them.", "values": {"stable_charges": null, "transition_levels": null, "formation_energy_with_fermi_level_at_valence_band_top_eV": null, "formation_energy_with_fermi_level_in_mid_gap_eV": null}, "structure": {"cell": {"a": 8.395, "b": 8.788, "c": 12.828, "alpha": 106.84, "beta": 91.91, "gamma": 96.63}, "sites": [["N", "2i", 0.053, 0.1937, 0.2414], ["N", "2i", 0.4223, 0.8301, 0.242], ["H", "2i", -0.0083, 1.0091, 0.703], ["H", "2i", 0.0183, 0.7787, 0.1313], ["H", "2i", 0.0179, 0.5454, 0.189], ["H", "2i", 0.0365, 0.4249, 0.3476], ["H", "2i", 0.047, 0.1478, 0.1575], ["H", "2i", 0.0946, 0.848, 0.6373], ["H", "2i", 0.1299, 0.6594, 0.7495], ["H", "2i", 0.1305, 0.4797, 0.9903], ["H", "2i", 0.1771, 0.2766, 0.8303], ["H", "2i", 0.2051, 0.4752, 0.2035], ["H", "2i", 0.2234, 0.2265, 0.3719], ["H", "2i", 0.266, 0.8983, 0.8152], ["H", "2i", 0.2628, 0.0796, 0.0665], ["H", "2i", 0.2753, 0.3697, 0.0284], ["H", "2i", 0.2848, 0.0604, 0.7583], ["H", "2i", 0.2921, 0.3063, 0.2668], ["H", "2i", 0.3493, 0.9956, 0.377], ["H", "2i", 0.382, 0.83, 0.9805], ["H", "2i", 0.482, 0.6765, 0.0977], ["Cu", "2i", 0.4066, 0.4687, 0.5729], ["Cu", "2i", 0.4763, 0.2875, 0.6715], ["C", "2i", 0.0007, 0.3568, 0.2629], ["C", "2i", 0.0589, 0.9166, 0.7163], ["C", "2i", 0.0756, 0.4379, 0.1839], ["C", "2i", 0.111, 0.2363, 0.892], ["C", "2i", 0.149, 0.3627, 0.0002], ["C", "2i", 0.2025, 0.9902, 0.7965], ["C", "2i", 0.224, 0.2038, 0.2839], ["C", "2i", 0.2942, 0.055, 0.2291], ["C", "2i", 0.3054, 0.0095, 0.1164], ["C", "2i", 0.3542, 0.9625, 0.2888], ["C", "2i", 0.372, 0.8714, 0.0679], ["C", "2i", 0.4286, 0.7852, 0.1328], ["O", "2i", 0.0468, 0.3247, 0.0782], ["O", "2i", 0.158, 0.0875, 0.898], ["I", "2i", 0.1831, 0.2172, 0.5762], ["I", "2i", 0.3266, 0.6763, 0.4859], ["I", "2i", 0.4335, 0.5751, 0.8034]], "relaxed_in": "r²SCAN+rVV10", "starting_structure": "a measured one from the Crystallography Open Database"}, "ground_state": {"method": "r²SCAN+rVV10", "program": "our DFT code", "energy_above_hull_meV_per_atom": 188, "magnetic_order": "none"}, "notes_on_the_results": {"notes": ["Charges from +3 to −1 were calculated, in a supercell of 160 atoms whose images lie 11.4 Å apart. There, at one mean-value k-point, away from Γ, VASP relaxed seven defect structures with PBEsol, and then, with r²SCAN+rVV10, the best at each charge that the defect held. A relaxation stops, often at its first step in the second functional, once it is predicted to gain under 4 meV more in the first or 8 meV in the second, and that gain is counted. One that runs out of steps may have up to 50 meV left. The size correction (after Kumagai and Oba) uses a static permittivity of 4.2 to 4.7 by axis. Of two sites it is on the one that is lowest at a charge of +1, by 1.30 eV in PBEsol. Its other charges were started only there, and on another site its levels may differ. Of the 19 sites that H has, only three were calculated.", "The band edges are HSE06's, by our DFT code, 2.7 eV apart. Aligned by the mean electrostatic potential, HSE06's valence-band top lies 0.73 eV below r²SCAN+rVV10's, and its conduction-band bottom 0.36 eV above r²SCAN+rVV10's, whose gap is 1.61 eV with the supercell's settings. These values leave out spin–orbit coupling, which narrows the ground state's gap by 0.04 eV. Unless it is said below, a deep level stays put while those edges move, so its depth changes by that edge's shift.", "The defect's levels aren't settled, since at a charge of 0 a run didn't finish or didn't settle.", "The study goes on without counting those runs of the defect, so none of the numbers below is settled. That leaves no calculated state at a charge of 0, though one there may be stable. It may lie far lower, so any formation energy below may be far too high, and any charge beyond those that were calculated is a guess. As the Fermi level rises through the gap, the defect's charge goes from 0 to −1. (0/−1) isn't settled: at a charge of 0, a state that holds its hole may be missing. It isn't known whether the defect can turn positive.", "At a charge of −1, its nearest N (at first 1.03 Å away) moves about 0.1 Å inwards.", "Formation energy, not settled: 0.55 eV with the Fermi level in mid-gap (1.65 eV or less at the valence-band top and −0.80 eV at the conduction-band bottom), with a chemical potential, counted from the element at 0 K, of −0.32 eV for H, in equilibrium with elemental C, elemental Cu, solid CH₄ from the Materials Project and solid Cu₄I₅ from OQMD. By these energies the crystal can't form from H₂, I₂, N₂ and O₂ at 1000 K and 1 bar (−0.71 eV for H, −1.06 eV for I, −1.03 eV for N and −1.10 eV for O), so, of the growths that its competing phases allow, the one that needs the least of those gases is taken, whether or not it is the best. Where the energy is below zero, the defect would form until it had moved the Fermi level. These energies put the crystal 188 meV per atom above its competing phases of other formulas, so it is taken as level with them, which narrows the chemical potentials' range or fixes them.", "At a charge of 0 at least one starting structure didn't settle, or rearranged the whole cell, and is left out. It didn't settle on every site, so a lower one may have been missed.", "These further numbers aren't settled. With a calculated band mass of 6 free-electron masses, a hydrogen-like model would bind the hole at a charge of 0 by roughly 4.2 eV, though it doesn't hold for so tight an orbit."], "on_the_method": {"known_error": "This sort of defect wasn't checked systematically, but donors' levels deeper than 0.1 eV were 0.4 eV from measured ones on average, and anion vacancies' 0.6 eV; formation energies were 0.5 eV off for Schottky and Frenkel pairs, nearly all in halides, and a like calculation of neutral oxygen vacancies was 0.8 eV off."}}, "run_times": {"this_property": ["Our DFT code, r²SCAN single point, 2 runs (80 atoms): 13 s (12 k-points) and 37 s (60 k-points) on 16 vCPUs (AMD EPYC).", "Our DFT code, r²SCAN single point with band energies, 3 runs (80 atoms): from 13 s (24 k-points, bands at 4 k-points) to 58 s (12 k-points, bands at 84 k-points) on 16 vCPUs (AMD EPYC), summing to 2.0 min.", "Our DFT code, HSE06 single point with band energies (80 atoms, 8 k-points, bands at 4 k-points): 9.7 min on 32 vCPUs (Intel Xeon).", "Our DFT code, r²SCAN DFPT Γ-point phonons, permittivity and Born charges with their ground state (80 atoms, 18 k-points, further k-points of its own for the field's response): 5.0 min on 16 vCPUs (AMD EPYC).", "pydefect, finite-size charge corrections, 5 runs: 2 to 4 s each on 4 vCPUs, summing to 14 s.", "Its runs, timed or not, include those on the perfect crystal, and any on an element, but not those behind its hull of competing phases."]}}